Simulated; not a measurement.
{"formula": "YOF", "space_group": "F-43m", "property": "surface energy and band edges", "of": {"face": "(2 1 1)", "terminations": ["half a plane of YOF, with YOF at 1.10 Å beneath it as cut", "half a plane of YOF, with YOF at 1.10 Å beneath it as cut"]}, "method": {"name": "r²SCAN on a slab, with HSE06 for the band edges that are marked so", "program": "dft", "known_error": "In our tests on ten faces, ionisation energies were on average 0.4 eV off in HSE06 and 0.8 in r²SCAN, and up to 1.1 and 1.7 too low (MgO), and seven faces' affinities 0.3 and 0.4 eV off on average, and up to 0.9 and 1.2; the surface energy is untested."}, "notes": ["The band edges are the crystal's own, and leave out the face's states in the gap, which either side may hold.", "The cut leaves half of one plane on each side, and a face that ends in a whole plane can have very different values.", "The cut breaks 11.3 Y–F (2.33 Å) and 11.3 Y–O (2.33 Å) bonds per nm², for the two new faces together.", "The slab's two sides end in the same planes, but their atoms may lie differently, so its energy and stress are their means, and any pair of numbers has one for each.", "The slab is bare and stoichiometric. A learned potential (PET-OMat) chose its cut and starting positions, from which r²SCAN relaxed it, with its middle held. A reconstruction may have been missed.", "The remaining notes are on the crystal's structure and ground state.", "The gap in r²SCAN is typically 20 to 30% too narrow, by our tests."], "caution": "Some of these results are doubtful; see the notes after them.", "structure": {"cell": {"a": 5.382}, "sites": [["Y", "4a", 0, 0, 0], ["O", "4c", 0.25, 0.25, 0.25], ["F", "4d", 0.75, 0.75, 0.75]], "relaxed_in": "r²SCAN", "starting_structure": "a calculated one from the Materials Project", "slab": {"atoms": 90, "thickness_A": 16.5, "surface_cell": {"a": 7.61, "b": 10.07, "gamma": 67.8}}}, "values": {"mean_surface_energy_J_per_m2": 1.21, "ionisation_energy_eV": [6.67, 6.5], "electron_affinity_eV": [0.36, 0.2], "ionisation_energy_hse06_eV": [7.44, 7.29], "electron_affinity_hse06_eV": [-0.1, -0.25], "filled_surface_states_above_valence_top_eV": 1.2, "empty_surface_states_below_conduction_bottom_eV": 1.06, "mean_tensile_surface_stress_averaged_over_directions_N_per_m": 0.6, "outer_atoms_move_out_from_slab_middle_A": [{"O": -0.12, "F": 0.14, "Y": -0.29}, {"O": -0.12, "F": 0.25, "Y": -0.25}]}, "ground_state": {"method": "r²SCAN", "program": "dft", "energy_above_hull_meV_per_atom": 47, "magnetic_order": "none"}, "notes_on_the_results": {"notes": ["Relaxing moves F atoms by up to 2.1 Å, so the values are of a face that has rearranged, and may no longer end as it was cut.", "The lowest of the face's empty states lies only 1.26 eV under the lower of the two vacuum levels. If it's on that side, it may reach well outside the face.", "The gap is wider than any in our tests, so the band edges may be off by more than in those.", "The surface stress isn't converged with thickness: a thinner slab gives 0.9 N/m.", "The remaining notes are on the crystal's structure and ground state.", "The crystal lies 47 meV per atom above another structure of this formula, a measured one (COD 2106385) in space group R-3m."]}, "run_times": {"this_property": ["The learned potential PET-OMat, first guess at the structure, which DFT may not use (3 atoms): 8 s on 4 vCPUs (AMD EPYC).", "The learned potential PET-OMat, screening and relaxations of candidate slabs, 5 runs (at most 128 atoms): from 19 s (1 face) to 2.5 min (7 faces) on 16 vCPUs, summing to 6.7 min.", "r²SCAN relaxation in a fixed cell, 6 runs (cell with vacuum): from 11 s (24 atoms, 15 k-points, 6 steps) to 63 s (90 atoms, 6 k-points, 7 steps) on 16 vCPUs (AMD EPYC), summing to 3.0 min.", "r²SCAN single point, 14 runs: from 6 s (3 atoms, 312 k-points) to 39 s (48 atoms, 8 k-points, cell with vacuum) on 4 vCPUs (AMD EPYC), summing to 3.9 min.", "r²SCAN single point, 16 runs: from 12 s (60 atoms, 4 k-points, cell with vacuum) to 5.4 min (84 atoms, 72 k-points, cell with vacuum) on 16 vCPUs (AMD EPYC), summing to 18 min.", "r²SCAN single point with band energies, 3 runs (cell with vacuum): from 26 s (33 atoms, 24 k-points, bands at 33 k-points) to 97 s (90 atoms, 6 k-points, bands at 17 k-points) on 16 vCPUs (AMD EPYC), summing to 3.1 min.", "r²SCAN single point with band energies, 2 runs (3 atoms, bands at 1 k-point): 4 s (5×5×5 k-mesh) and 4 s (6×6×6 k-mesh) on 4 vCPUs (AMD EPYC).", "HSE06 single point with band energies (3 atoms, 5×5×5 k-mesh, bands at 5 k-points): 7 s on 16 vCPUs (AMD EPYC).", "HSE06 single point, 3 runs (cell with vacuum): from 29 s (24 atoms, 12 k-points) to 1.8 min (48 atoms, 8 k-points) on 16 vCPUs (AMD EPYC), summing to 3.3 min.", "Together these used 9.4 vCPU-hours.", "These runs were for 7 cuts of its faces together."]}}